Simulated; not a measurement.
{"formula": "Ba3Cr2O8", "space_group": "R-3m", "property": "the electronic and static permittivities, Born charges and optical vibrations at Γ", "method": {"name": "the dielectric response, starting from the crystal as relaxed in B3LYP", "program": "our DFT code", "as_run": ["Our DFT code calculated the response to a field and the vibrations at Γ by perturbation theory in B3LYP, for the relaxed crystal, in its magnetic order and averaged over that order's domains. The force constants come from a coarser k-mesh than usual, on which soft polar vibrations come out too soft."], "in_general": "Perturbation theory gives the electronic permittivity and, except in most magnets, the Born charges. Where it can't take the ground state's functional, another stands in. Harmonic vibrations give the ions' part. Against measurements, r²SCAN's electronic permittivity was typically 5% off (HSE06's 2%), at worst 31% high or 66% low, and the top frequency 3%. Across 120 crystals, r²SCAN's static permittivity was typically 4% off below 20, and 21% above. Our DFT code gives the electrons' response and force constants. A repeat uses VASP. Our own scripts take slopes where runs give only forces or Berry phases, impose symmetry and sum rules, find the modes, and apply Gonze and Lee's formulas."}, "notes": ["Our DFT code calculated the response to a field and the vibrations at Γ by perturbation theory in B3LYP, for the relaxed crystal, in its magnetic order and averaged over that order's domains. The force constants come from a coarser k-mesh than usual, on which soft polar vibrations come out too soft."], "caution": "Some of these results are doubtful; see the notes after them.", "structure": {"cell": {"a": 5.843, "c": 21.498}, "sites": [["Ba", "3a", 0, 0, 0], ["Ba", "6c", 0, 0, 0.2064], ["Cr", "6c", 0, 0, 0.4068], ["O", "6c", 0, 0, 0.3289], ["O", "18h", 0.1586, 0.8414, 0.5665]], "relaxed_in": "B3LYP", "starting_structure": "a measured one from the Crystallography Open Database"}, "values": {"electronic_permittivity": null, "static_permittivity": null, "refractive_index": null, "birefringence": null, "lowest_optical_vibration_at_Γ_in_cm⁻¹": null, "highest_vibration_at_Γ_without_the_longitudinal_shift_in_cm⁻¹": null, "highest_vibration_at_Γ_with_the_longitudinal_shift_in_cm⁻¹": null}, "notes_on_the_results": {"notes": ["This tool's values are printed only as calculated, and are too unsure to count as results. It has a soft vibration that may be polar, which may need a finer k-mesh than is used for a cell of this size.", "Electronic permittivity ε∞, with the ions held: 3.60 in the plane of a and b and 3.62 along c, with a mean of 3.61. Well below the gap and above the vibrations, the mean gives a refractive index of 1.900, and the birefringence is 0.006, with the higher index for a field along c.", "Born charges in e, as means over directions: Ba1 +2.72 (principal values +2.33, +2.91 and +2.91), Ba2 +3.03 (principal values +2.81, +2.81 and +3.46), Cr +3.52, O1 −1.86 (principal values −3.50, −1.04 and −1.04), O2 −2.02 (principal values −3.34, −1.37 and −1.34).", "The static permittivity is too unsure to count as a result. A polar vibration, at 27 cm⁻¹, is too near zero to tell whether the crystal would distort, since for such a vibration a real frequency under 60 cm⁻¹ can't be told from an imaginary one. As calculated, the static permittivity would be 50.9 in the plane of a and b and 12.1 along c, with a mean of 38.0. The polar vibrations' mean frequency, weighted by what each adds and taken over inverse squares, is only roughly 33 cm⁻¹.", "Optical vibrations at Γ, without the longitudinal shift, run from 27 to 865 cm⁻¹, and number 36. The lowest one's kinetic energy is 63% Ba and 34% O, and the highest one's 94% O. With the field that a long polar wave brings, the highest frequency in any direction is 920 cm⁻¹, and that vibration's kinetic energy is 76% O and 23% Cr."], "on_the_method": {"caveats": ["This tool's values are printed only as calculated, and are too unsure to count as results. It has a soft vibration that may be polar, which may need a finer k-mesh than is used for a cell of this size.", "The static permittivity is too unsure to count as a result. A polar vibration, at 27 cm⁻¹, is too near zero to tell whether the crystal would distort, since for such a vibration a real frequency under 60 cm⁻¹ can't be told from an imaginary one."]}}, "run_times": {"this_calculation": ["Our DFT code, B3LYP DFPT Γ-point phonons with their ground state (26 atoms, 9 k-points, spin-polarised): 5.6 h on 32 vCPUs (Intel Xeon).", "Our DFT code, B3LYP single point (26 atoms, 24 k-points, spin-polarised): 8.5 min on 16 vCPUs (AMD EPYC).", "Our DFT code, B3LYP DFPT permittivity and Born charges with their ground state (26 atoms, 24 k-points, spin-polarised): 35 min on 32 vCPUs (AMD EPYC).", "Together these used 199 vCPU-hours."]}}